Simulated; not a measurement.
{"formula": "BaClF", "space_group": "P4/nmm", "property": "the elastic constants, and the bulk, shear and Young's moduli", "method": {"name": "small strains, starting from the crystal as relaxed in MS2", "program": "VASP 6.6.1", "run_in": "MS2", "as_run": ["VASP strained the relaxed crystal, in MS2."], "in_general": "The cell is strained slightly along each independent direction, its atoms are relaxed, and the elastic constants are read from the stresses, in the ground state's own method and magnetic order. The moduli are Hill's means for a dense polycrystal at 0 K. They say how a perfect crystal gives at first, and nothing of when it yields or breaks. Our DFT code, VASP or ABINIT gives the forces and stresses, and our own scripts fit the constants to them. Outside our DFT code they also relax the atoms, and they correct VASP's stress for its cutoff."}, "notes": ["VASP strained the relaxed crystal, in MS2."], "structure": {"origin_choice": 2, "cell": {"a": 4.401, "c": 7.217}, "sites": [["Ba", "2c", 0.25, 0.25, 0.2037], ["Cl", "2c", 0.25, 0.25, 0.649], ["F", "2a", 0.75, 0.25, 0]], "relaxed_in": "MS2", "starting_structure": "a measured one from the Crystallography Open Database"}, "values": {"bulk_modulus_in_GPa": 46, "shear_modulus_in_GPa": 20, "Young's_modulus_in_GPa": 52}, "notes_on_the_results": {"notes": ["Elastic constants in GPa (atoms relaxed under strains of about 1%, x along a and y in the plane of a and b): C₁₁ = 74.6, C₁₂ = 26.2, C₁₃ = 36.6, C₃₃ = 63.6, C₄₄ = 20.3, C₆₆ = 23.4.", "A polycrystal, by Hill's mean: bulk modulus 45.7 GPa, shear modulus 20.0 GPa, Young's modulus 52.3 GPa, Poisson's ratio 0.31."]}, "run_times": {"this_calculation": ["The learned potential PET-OMat, finite-difference Hessian to precondition DFT's relaxation, 5 runs (6 atoms): 9 to 10 s each on 4 vCPUs (AMD EPYC), summing to 46 s.", "VASP, MS2 relaxation in a fixed cell for the elastic constants, 2 runs (6 atoms, 128 k-points, 3 steps): 1.7 to 1.9 min each on 16 vCPUs (AMD EPYC).", "VASP, MS2 relaxation in a fixed cell for the elastic constants, 3 runs (6 atoms, 128 k-points, 2 steps): 1.7 to 2.4 min each on 4 vCPUs (AMD EPYC), summing to 5.9 min.", "Together these used 84 vCPU-minutes."]}}